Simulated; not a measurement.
{"formula": "NiPt4CuGa2", "space_group": "P4/mmm", "property": "relaxed structure and formation energy", "method": {"name": "r²SCAN", "program": "our DFT code", "known_error": "On magnetic metals in our tests, it missed measured formation enthalpies by 0.08 eV per atom and volumes by 2% on average. Its competing phases and elements may have used any of our builds. Put on one zero, their energies agreed within 0.13 meV per atom in nine of ten, but about one magnetic run in fifty ended in another state."}, "notes": ["A learned potential took the relaxation's first steps, and DFT finished it. No distortion of lower symmetry was looked for, except any that an order of spins or orbitals brings, so the crystal may be unstable against one.", "The values with spin–orbit coupling rest on a further run, with no atom moved and the spins started along c. All the others leave it out. In our tests on six compounds, our DFT code and VASP differed by 0.01 eV per atom on average in the coupling's effect on the formation energy.", "The hull is built from a list of measured and predicted phases of these elements, in the same method. Most of those were relaxed by a learned potential and then loosely by DFT, which in a few left the potential's cell as it was.", "In our tests the cohesive energies of 22 transition metals missed by 0.4 eV per atom on average, and a compound carries its elements' errors in proportion.", "The states at the Fermi level are averaged over about 0.1 eV.", "A label such as Ga1 counts that element's sites, in the structure's order.", "Our list of phases has no other structure of this formula, so none was compared.", "r²SCAN can give a metal moments that are too large, or that the real one lacks, and can choose the wrong order."], "structure": {"cell": {"a": 4.44, "c": 5.635}, "sites": [["Ni", "1a", 0, 0, 0], ["Pt", "4i", 0, 0.5, 0.2472], ["Cu", "1d", 0.5, 0.5, 0.5], ["Ga", "1b", 0, 0, 0.5], ["Ga", "1c", 0.5, 0.5, 0]], "relaxed_in": "r²SCAN", "before_relaxation": {"source": "a calculated one from the Open Quantum Materials Database", "space_group": "P4/mmm", "cell": {"a": 4.442, "c": 5.767}, "sites": [["Ni", "1a", 0, 0, 0], ["Pt", "4i", 0, 0.5, 0.2475], ["Cu", "1d", 0.5, 0.5, 0.5], ["Ga", "1b", 0, 0, 0.5], ["Ga", "1c", 0.5, 0.5, 0]]}}, "values": {"formation_energy_eV_per_atom": -0.449, "energy_above_hull_meV_per_atom": 46, "cohesive_energy_eV_per_atom": 5.07, "band_gap_eV": 0.0, "states_at_fermi_level_per_eV_per_atom": 0.45, "unenhanced_sommerfeld_coefficient_mJ_per_K2_per_mol_of_atoms": 1.07, "density_g_per_cm3": 15.58, "volume_Å3_per_atom": 13.88, "magnetic_order": "antiferromagnetic", "kind_of_order_is_decided_in_this_method": true, "net_moment_μB_per_formula_unit": 0.0, "formation_energy_with_spin_orbit_eV_per_atom": -0.42, "band_gap_with_spin_orbit_eV": 0.0, "states_at_fermi_level_with_spin_orbit_per_eV_per_atom": 0.47, "dimensions_of_bonding": 3, "is_polar": false, "nearest_neighbours_Å": {"Ni–Pt": 2.62, "Pt–Ga": 2.62, "Pt–Cu": 2.64}, "neighbours": {"Ni": "8 Pt at 2.62 Å and 2 Ga at 2.82 Å", "Pt": "2 Ni at 2.62 Å, 4 Ga (2 at 2.62 and 2 at 2.64 Å), 2 Cu at 2.64 Å and 2 Pt at 2.79 and 2.85 Å", "Cu": "8 Pt at 2.64 Å and 2 Ga at 2.82 Å", "Ga1": "8 Pt at 2.64 Å and 2 Ni at 2.82 Å", "Ga2": "8 Pt at 2.62 Å and 2 Cu at 2.82 Å"}, "lowest_mixture_of_other_formulas": [{"formula": "Pt2CuGa", "space_group": "I4/mmm", "share_of_atoms": 0.5, "formation_energy_eV_per_atom": -0.521, "structure_is_from": "OQMD"}, {"formula": "Pt2NiGa", "space_group": "P4/mmm", "share_of_atoms": 0.5, "formation_energy_eV_per_atom": -0.468, "structure_is_from": "OQMD"}], "energy_above_that_mixture_meV_per_atom": 46}, "notes_on_the_results": {"notes": ["The formation energy is relative to ferromagnetic fcc Ni, fcc Pt, fcc Cu and α-Ga."]}, "run_times": {"relaxation_and_ground_state": ["The learned potential PET-OMat, first guess at the structure, which DFT may not use (8 atoms): 8 s on 4 vCPUs (AMD EPYC).", "Our DFT code, r²SCAN single point, 6 runs: from 8 s (8 atoms, 288 k-points, light settings) to 26 s (8 atoms, 768 k-points, spin-polarised) on 4 vCPUs (AMD EPYC), summing to 1.7 min.", "Our DFT code, r²SCAN single point, 3 runs (16 atoms, spin-polarised): from 12 s (144 k-points, light settings) to 20 s (384 k-points) on 16 vCPUs (AMD EPYC), summing to 48 s.", "Our DFT code, r²SCAN relaxation (8 atoms, 360 k-points, spin-polarised, 5 steps): 11 s on 16 vCPUs (AMD EPYC).", "Our DFT code, r²SCAN single point (16 atoms, 144 k-points, spin-polarised, light settings): 3.2 min on 4 vCPUs (AMD EPYC).", "Our DFT code, r²SCAN single point with band energies (16 atoms, 384 k-points, bands at 121 k-points, spin-polarised): 52 s on 16 vCPUs (Intel Xeon).", "Our DFT code, r²SCAN single point with density of states (16 atoms, 147 k-points, 1,176-point k-mesh for the density of states, spin-polarised): 21 s on 16 vCPUs (AMD EPYC).", "Our DFT code, r²SCAN+SOC single point with density of states (16 atoms, 147 k-points, 1,176-point k-mesh for the density of states): 91 s on 16 vCPUs (AMD EPYC).", "Together these used 80 vCPU-minutes."]}}